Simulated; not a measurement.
{"formula": "Cs2Ce2O5", "space_group": "C2/m", "property": "relaxed structure and formation energy", "method": {"name": "r²SCAN", "program": "dft", "known_error": "On oxides and halides in our tests, it missed measured formation enthalpies by 0.07 eV per atom and volumes by 1% on average. Its competing phases and elements may have used any of our builds. Put on one zero, their energies agreed within 0.13 meV per atom in nine of ten, but about one magnetic run in fifty ended in another state."}, "notes": ["A learned potential took the relaxation's first steps, and DFT finished it. No distortion of lower symmetry was looked for, except any that an order of spins or orbitals brings, so the crystal may be unstable against one.", "The hull is built from a list of measured and predicted phases of these elements, in the same method. Most of those were relaxed by a learned potential and then loosely by DFT, which in a few left the potential's cell as it was.", "A label such as O1 counts that element's sites, in the structure's order.", "The formation energy is relative to bcc Cs, fcc Ce and O₂ molecules.", "Our list of phases has no other structure of this formula, so none was compared.", "The gap in r²SCAN is typically 20 to 30% too narrow, by our tests."], "values": {"formation_energy_eV_per_atom": -2.825, "energy_above_hull_meV_per_atom": 97, "cohesive_energy_eV_per_atom": 5.44, "band_gap_eV": 2.3, "gap_is_direct": true, "least_direct_gap_eV": 2.3, "density_g_per_cm3": 4.9, "volume_Å3_per_atom": 23.58, "magnetic_order": "none", "dimensions_of_bonding": 3, "is_polar": false, "nearest_neighbours_Å": {"Ce–O": 1.97, "Cs–O": 2.96}, "neighbours": {"Cs": "6 O at 2.96 to 3.55 Å [2 more O at 3.92 Å]", "Ce": "5 O at 1.97 to 2.32 Å [distorted CeO₅ square pyramid]", "O1": "2 Ce at 2.19 Å (180° apart) and 4 Cs at 3.55 Å", "O2": "1 Ce at 1.97 Å and 3 Cs (2 at 2.96 and 1 at 3.37 Å)", "O3": "3 Ce (2 at 2.29 and 1 at 2.32 Å) and 1 Cs at 3.16 Å"}, "shortest_distances_of_other_pairs_Å": {"Ce–Ce": 3.67, "Cs–Cs": 3.9}, "lowest_mixture_of_other_formulas": [{"formula": "Cs2CeO3", "space_group": "Cmc2_1", "share_of_atoms": 0.667, "formation_energy_eV_per_atom": -2.525, "structure_is_from": "the Materials Project"}, {"formula": "CeO2", "space_group": "Fm-3m", "share_of_atoms": 0.333, "formation_energy_eV_per_atom": -3.718, "structure_is_from": "the Materials Project"}], "energy_above_that_mixture_meV_per_atom": 97}, "structure": {"cell": {"a": 13.27, "b": 4.355, "c": 7.466, "beta": 100.33}, "sites": [["Cs", "4i", 0.3902, 0, 0.6424], ["Ce", "4i", 0.1442, 0, 0.8971], ["O", "2a", 0, 0, 0], ["O", "4i", 0.1347, 0, 0.6301], ["O", "4i", 0.3174, 0, 0.0233]], "relaxed_in": "r²SCAN", "before_relaxation": {"source": "a calculated one from the Alexandria database", "space_group": "C2/m", "cell": {"a": 13.412, "b": 4.376, "c": 7.562, "beta": 99.5}, "sites": [["Cs", "4i", 0.3864, 0, 0.6353], ["Ce", "4i", 0.1449, 0, 0.9004], ["O", "2a", 0, 0, 0], ["O", "4i", 0.1375, 0, 0.6348], ["O", "4i", 0.3165, 0, 0.0205]]}}, "notes_on_the_results": {"notes": ["Through its 5 O, Ce shares edges with 2 Ce, and corners with 3 Ce (Ce–O–Ce 144 to 180°). That count leaves out Cs.", "No moments survive from a start with parallel spins.", "The band gap is direct, at the zone-boundary point k = (0, 0, 0.5). Here k is in the reciprocal axes of the conventional cell."]}, "run_times": {"relaxation_and_ground_state": ["The learned potential PET-MAD, first guess at the structure, which DFT may not use (9 atoms): 13 s on 4 vCPUs (Intel Xeon).", "r²SCAN single point, 2 runs (9 atoms): 14 s (200 k-points) and 16 s (48 k-points, spin-polarised) on 4 vCPUs (Intel Xeon).", "r²SCAN relaxation (9 atoms, 48 k-points, 8 steps): 20 s on 4 vCPUs (Intel Xeon).", "r²SCAN single point with band energies, 3 runs (9 atoms, 48 k-points): from 12 s (bands at 24 k-points) to 22 s (bands at 103 k-points) on 4 vCPUs (Intel Xeon), summing to 55 s.", "Together these used 7.9 vCPU-minutes."]}}